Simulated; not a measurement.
{"formula": "YbGa2", "space_group": "P6_3/mmc", "property": "electric field gradients and quadrupole couplings", "method": {"name": "r²SCAN", "program": "our DFT code", "known_error": "In our tests on 74 crystals, 83 quadrupole couplings of various elements lay typically 10% from the measured ones, and within 25% four times in five, though small ones can be far off."}, "notes": ["The gradients are for atoms at rest. Vzz is the tensor's principal value of largest size. A coupling is the size of eQVzz/h, for the isotope's tabulated quadrupole moment Q (Stone, IAEA, INDC(NDS)-0833, 2021).", "Spin–orbit coupling is left out, which can move the gradients at and beside Yb. In our tests it moved some heavy elements' by next to nothing, and Bi's in Bi₂Se₃ by over half.", "The remaining notes are on the crystal's structure and ground state.", "r²SCAN binds trivalent Yb too weakly, by about 0.6 eV for each Yb atom beyond its usual error, and divalent YbCl₂ by 0.4, in our tests against measurement. It also puts Yb's filled 4f levels too high, which narrows the gap of a compound of divalent Yb or closes it."], "caution": "The crystal's structure or ground state is in some doubt; see the notes after the results.", "structure": {"cell": {"a": 4.41, "c": 7.156}, "sites": [["Yb", "2b", 0, 0, 0.25], ["Ga", "4f", "1/3", "2/3", 0.0401]], "relaxed_in": "r²SCAN", "starting_structure": "a measured one from the Crystallography Open Database"}, "values": {"sites": {"Yb": {"Vzz_1e21_V_per_m2": null}, "Ga": {"Vzz_1e21_V_per_m2": 3.72, "asymmetry": 0.0, "Vzz_axis": "along c", "isotope": "69Ga", "quadrupole_coupling_size_MHz": 15.4, "highest_NQR_line_MHz": 7.68}}}, "ground_state": {"method": "r²SCAN", "program": "our DFT code", "energy_above_hull_meV_per_atom": 0, "magnetic_order": "none"}, "notes_on_the_results": {"notes": ["In 10²¹ V/m², Vzz comes out as −1.42 (asymmetry 0.00) at Yb. That isn't given as a value, since the f shell may be partly filled, and this calculation can't be relied on for which of its orbitals are filled.", "By Löwdin's projections, Ga's p orbital along the axis of Vzz holds 0.67 electrons, and the two across it 0.73 each on average. These counts move charge from anions to cations, so they compare only between sites with like neighbours, and to about 0.03 electron. In our tests an imbalance of under 0.2 electron followed the gradient poorly.", "The remaining notes are on the crystal's structure and ground state.", "Only estimates put some other structures of this formula higher, so one may still be lower. They rest partly on a stored DFT result in VASP's r²SCAN, shifted by a fit to the scale of our DFT code's r²SCAN, and partly on a structure that a learned potential relaxed, and DFT didn't.", "Spin–orbit coupling takes the ground state's density of states at the Fermi level from 0.29 to 1.92 per eV per atom. So large a change may come from a sharp peak, and is then unreliable."]}, "run_times": {"this_property": ["Our DFT code, r²SCAN single point with electric field gradients (6 atoms, 4,332 k-points): 16 s on 16 vCPUs (AMD EPYC).", "Our DFT code, r²SCAN single point with electric field gradients (6 atoms, 2,025 k-points): 22 s on 4 vCPUs (AMD EPYC).", "Our DFT code, r²SCAN single point (6 atoms, 847 k-points): 17 s on 4 vCPUs (AMD EPYC).", "Together these used 6.9 vCPU-minutes."]}}